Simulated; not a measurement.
{"formula": "Cu2ZnSiS4", "space_group": "Pc", "property": "Seebeck coefficient against doping and temperature", "of": {"carriers": "electrons"}, "method": {"name": "Boltzmann equation at a constant relaxation time, on HSE06's bands with spin–orbit coupling, as our own script fitted them to its levels and r²SCAN's", "program": "The DFT code and BoltzTraP2 26.3.1"}, "notes": ["BoltzTraP2 interpolated the bands from 170 k-points that symmetry leaves distinct, and misses further points near the edges by about 2 meV.", "Each mass is that of one parabolic band with as many electrons and the same conductivity or Seebeck coefficient.", "The values without an axis are for grains of all orientations side by side. In so low a symmetry the axes are the conductivity's principal ones, which are found anew at each doping and temperature.", "While one sign of carrier conducts, the coefficient depends on how the relaxation time changes with energy, and not on its length. The second set of values has scattering in proportion to the density of states, which in doped crystals missed measurements by more, nearly always falling short, and sometimes had the wrong sign.", "Doping only moves the Fermi level in the static crystal's bands, which is crude at 10²¹ per cm³. Phonon drag and polarons are left out, and whether the crystal can be so doped or so heated isn't calculated.", "The remaining notes are on the crystal's structure and ground state.", "r²SCAN puts Cu's and Ag's filled d levels too high, so such a compound's gap is typically 0.6 to 1.1 eV too narrow, and can close."], "caution": "Some of these results are doubtful; see the notes after them.", "values": {"net_doping_per_cm3": [1e+18, 1e+19, 1e+20, 1e+21], "seebeck_coefficient_microvolt_per_K": {"300 K": [-315, -141, -94, -44], "600 K": [-467, -285, -175, -83], "900 K": [-596, -404, -243, -115]}, "seebeck_coefficient_with_scattering_by_density_of_states_microvolt_per_K": {"300 K": [-261, -91, 38, -13], "600 K": [-356, -166, -11, -2], "900 K": [-440, -245, -71, 2]}, "seebeck_coefficient_by_axis_microvolt_per_K": {"best conducting": {"300 K": [-316, -142, -106, -50], "600 K": [-476, -295, -184, -95], "900 K": [-616, -425, -263, -128]}, "second": {"300 K": [-316, -143, -106, -38], "600 K": [-482, -302, -193, -71], "900 K": [-604, -410, -243, -100]}, "third": {"300 K": [-313, -137, -56, -41], "600 K": [-433, -247, -122, -83], "900 K": [-546, -353, -196, -116]}}, "conductivity_over_relaxation_time_1e18_per_ohm_m_s": {"300 K": [0.11, 1.1, 7.9, 43], "600 K": [0.089, 0.85, 6.6, 40], "900 K": [0.063, 0.61, 5.3, 36]}, "conductivity_over_relaxation_time_by_axis_1e18_per_ohm_m_s": {"best conducting": {"300 K": [0.12, 1.2, 9.3, 58], "600 K": [0.1, 0.97, 7.9, 55], "900 K": [0.074, 0.73, 6.6, 50]}, "second": {"300 K": [0.11, 1.1, 8.8, 55], "600 K": [0.095, 0.92, 7.7, 49], "900 K": [0.073, 0.72, 6.4, 42]}, "third": {"300 K": [0.1, 0.95, 5.4, 14], "600 K": [0.072, 0.67, 4.1, 15], "900 K": [0.041, 0.39, 3.0, 14]}}, "fermi_level_above_the_conduction_band_bottom_eV": {"300 K": [-0.03, 0.06, 0.21, 0.38], "600 K": [-0.13, 0.0, 0.16, 0.36], "900 K": [-0.29, -0.1, 0.09, 0.34]}, "conductivity_mass_in_electron_masses": {"300 K": [0.25, 0.26, 0.36, 0.66], "600 K": [0.32, 0.33, 0.43, 0.71], "900 K": [0.45, 0.46, 0.53, 0.79]}, "seebeck_mass_in_electron_masses": {"300 K": [0.25, 0.26, 0.72, 1.5], "600 K": [0.41, 0.45, 0.83, 1.5], "900 K": [0.74, 0.77, 0.99, 1.4]}, "highest_power_factor_over_relaxation_time_1e10_W_per_m_K2_s": {"300 K": 12, "600 K": 31, "900 K": 50}, "doping_at_that_power_factor_per_cm3": {"300 K": 4e+20, "600 K": 5e+20, "900 K": 6e+20}, "seebeck_coefficient_at_that_power_factor_microvolt_per_K": {"300 K": -75, "600 K": -115, "900 K": -141}, "with_a_coefficient_of_at_least_100_microvolt_per_K": {"highest_power_factor_over_relaxation_time_1e10_W_per_m_K2_s": {"300 K": 2.4}, "doping_at_that_power_factor_per_cm3": {"300 K": 2e+19}, "seebeck_coefficient_at_that_power_factor_microvolt_per_K": {"300 K": -101}}, "gap_of_these_bands_eV": 3.05}, "structure": {"cell": {"a": 6.112, "b": 6.368, "c": 9.575, "beta": 129.64}, "sites": [["Cu", "2a", 0, 0.1542, 0], ["Cu", "2a", 0.2458, 0.329, 0.7508], ["Zn", "2a", 0.747, 0.3254, 0.2467], ["Si", "2a", 0.5033, 0.1732, 0.499], ["S", "2a", 0.1566, 0.175, 0.5034], ["S", "2a", 0.3762, 0.3297, 0.2586], ["S", "2a", 0.6209, 0.1424, 0.9947], ["S", "2a", 0.8625, 0.3263, 0.7397]], "relaxed_in": "r²SCAN", "starting_structure": "a calculated one from the Materials Project"}, "ground_state": {"method": "r²SCAN", "program": "dft", "energy_above_hull_meV_per_atom": 0, "magnetic_order": "none"}, "notes_on_the_results": {"notes": ["The bands are r²SCAN's, corrected by a fit to HSE06's own levels at 40 k-points. Near the edges the fit misses a point that is left out of it by about 3 meV, on average.", "The bands have a gap of 3.05 eV, against a gap of 2.12 eV in r²SCAN with spin–orbit coupling.", "Within 0.3 eV of their bottom, the conduction bands have minima at Γ (one valley) and at a point near k = (0.38, 0, −0.4) (2 valleys, 0.18 eV higher). Here k is in the reciprocal axes of the conventional cell. Valleys with a barrier of under 15 meV between them count as one.", "The highest power factor is sought among the dopings of 10¹⁷ to 10²¹ per cm³ that give the coefficient the carriers' own sign, and leave the Fermi level within 0.5 eV of the gap. At 300 K its coefficient is under 100 μV/K in size, so the carriers' own conduction of heat would leave a poor thermoelectric."], "on_the_method": {"known_error": "In our only tests with gaps over 1 eV in r²SCAN, on three oxides and TiCoSb, whose gaps reach 2.2 eV, it fell short of all 14 measured coefficients, typically by a third."}}, "run_times": {"this_property": ["r²SCAN+SOC single point with band energies, 5 runs (16 atoms, 36 k-points): from 23 s (bands at 10 k-points) to 55 s (bands at 61 k-points) on 16 vCPUs (AMD EPYC), summing to 3.7 min.", "Gaussian-process model of a hybrid's correction to the bands, 3 runs: 2 s each on 4 vCPUs (AMD EPYC), summing to 6 s.", "HSE06+SOC single point with band energies, 4 runs (16 atoms, 3×3×3 k-mesh, light settings): from 2.1 min (bands at 6 k-points) to 2.7 min (bands at 9 k-points) on 32 vCPUs (AMD EPYC), summing to 9.5 min.", "BoltzTraP2, band interpolation and Boltzmann transport (16 atoms, 30 bands, 170 irreducible k-points): 7 s on 4 vCPUs (AMD EPYC).", "BoltzTraP2, band interpolation and search for valleys (16 atoms, 30 bands, 170 irreducible k-points): 3 s on 4 vCPUs (AMD EPYC).", "Together these used 6.1 vCPU-hours."]}}